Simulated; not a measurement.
{"fragment": "CH4", "formula": "CH4", "covered_by": "CH3C*, 6 in the cell, or 5.8 a nm²", "face": "Ir(111)", "about": "Part of a network of reactions for the thermal atomic layer deposition of Ir on itself. The slab was cut from the crystal at rev-vdW-DF2's lattice (a = 3.859 Å), and is 11.1 Å thick, with its lowest 67% of atoms held. In rev-vdW-DF2's tests of this slab with Cl, CO and an adatom, a finer k-mesh than the energies' moved an energy of adsorption by up to 0.02 eV (1.0%), a wider cell (where the site was the same) by 0.05 eV (2.3%), and more held layers by 0.06 eV (2.9%), where the percentages are of those energies' mean size.", "method": "Plane-wave PAW DFT in our DFT code. rev-vdW-DF2 made the structures and vibrations, from starts that learned potentials proposed, and r²SCAN+rVV10, optB88-vdW and RPBE are single points on those structures. optB88-vdW is close kin to rev-vdW-DF2, so their agreement shows little. RPBE has no dispersion, so it binds large fragments too weakly, to the slab and to each other. A star marks what is adsorbed. Energies are electronic, with no zero-point energy unless they say so. PET-MAD ran with D3 dispersion. The slab is Ir96, with its lowest 64 atoms held, in a cell of 1.03 nm² by 30 Å, with a dipole correction. Its k-mesh is 2×2 shifted for structures and 3×3 shifted for energies, which are extrapolated from a Gaussian smearing of 0.2 eV. Each energy had a search for lower electronic states. rev-vdW-DF2's also tested for a magnet, and the other methods have spin only where it found one. In a bond or a structure the slab's atoms are marked (s) and the layer's (l), and z is from the slab's highest atom under the layer alone. Atoms count as bonded within 1.22 times the sum of their covalent radii plus 0.1 Å, and hollows of different stacking aren't told apart. Wavenumbers are with the slab held still, so by the reduced mass the stretch of a bond to one of its atoms is too low, by up to about half where that atom is much the lighter. The layer is held still too, so the stretch of a heavy atom's bond to one of its light atoms can be several times too low. The layer's copies are spectators, and whatever the equation names is added to them. Every structure has that same count, which stay whole on the slab but are arranged anew, and its energy is taken against the layer alone, as its own search arranged it, which needn't be the lowest way. What is added can squeeze the spectators into the rest of a small cell, which can cost more than on a wide face at this coverage. Only a metal atom that is added, bare or in a complex, may bond to spectators, and not if one of its ligands is their like. Any other bond to one counts as another species, and so as another step. Whether such a layer would form, or last at a process's temperature, isn't tested here.", "the_layer_alone_in_rev-vdW-DF2": {"copies_by_their_bonds": {"C to 3 Ir": 6}}, "known_errors": ["Against 9 binding energies of H, O and small molecules on Ru, Rh and Ir, derived from measurements, the mean absolute error was 0.33 eV (29% of the mean size) in rev-vdW-DF2, 0.49 (43%) in r²SCAN+rVV10, 0.33 (29%) in optB88-vdW and 0.29 (25%) in RPBE. In rev-vdW-DF2, all of them were too strong. RPBE's error is mostly that of NH₃ and two alkanes, which it binds too weakly or not at all. In rev-vdW-DF2, 7 differences between them of over 0.2 eV (0.61 on average) were 25% off, and 100% had the right sign. So rev-vdW-DF2 missed our pass mark (0.2 eV and 25%, with differences under 50% off and 85% right in sign). Trends between faces are barely tested. No measured case had a halogen, a precursor or a large ligand, or was on Mo or a compound.", "That check is of clean faces. Among spectators only two values were checked, water's binding among O on Ru and CO's barrier to burning among O on Rh (with 0.44 of a layer, against the measured 0.5), and the mean absolute error was 0.18 eV (20% of the mean size) in rev-vdW-DF2, 0.33 (37%) in r²SCAN+rVV10, 0.18 (21%) in optB88-vdW and 0.27 (30%) in RPBE. These are too few for a pass.", "A lower arrangement may exist. A fragment that is no step's reactant has seldom had such a start.", "Of 161 random states and tops on covered faces, a search twice as long from another seed found one lower by over 0.1 eV for 29 (18%), by 1.12 eV at most, and only a higher one for 25. It found one for 1 of the 2 that had none.", "In 14 random cases with no spin in the narrower cells, VASP's r²SCAN+rVV10 gave the saddles' heights over their two ends within 0.008 eV of this program's on average (1.0% of their mean size), and 0.04 eV at worst."], "search": "The learned potential PET-MAD relaxed 72 starts, and then 32 changes to the lowest. Another learned potential relaxed the lowest again. DFT relaxed 5 of the proposed structures.", "reaction": "CH4(g) → CH4*", "its_energy_eV": {"covered": {"rev-vdW-DF2": -0.22, "r²SCAN+rVV10": -0.26, "optB88-vdW": -0.3, "RPBE": 0.13, "range": "0.43 eV, 189% of their mean size (0.08 eV without RPBE)", "signs": "differ, but only by RPBE's"}, "clean": {"rev-vdW-DF2": -0.14, "r²SCAN+rVV10": -0.19, "optB88-vdW": -0.18, "RPBE": 0.09}}, "rise_from_the_clean_face_eV": {"rev-vdW-DF2": -0.09, "r²SCAN+rVV10": -0.07, "optB88-vdW": -0.12, "RPBE": 0.04, "range": "0.16 eV, of values near zero (0.05 eV without RPBE)", "signs": "differ, but only by RPBE's"}, "in_rev-vdW-DF2": {"bonded": "it lies clear of the slab", "bonded_on_the_clean_face": "no bond to the slab", "bonds_to_the_slab_Å": "none, and the nearest contact is 3.34 Å", "own_bonds_Å": {"C1–H2": 1.1, "C1–H3": 1.1, "C1–H4": 1.1, "C1–H5": 1.1}, "bader_charge_e": -0.02, "bader_charges_e": {"C1": -0.01, "H2": -0.01, "H3": -0.01, "H4": 0.01, "H5": 0.01}, "work_function_eV": {"the_layer_alone": 3.91, "with_it": 3.94}, "wavenumbers_cm-1": "41 73 80 85 89 102 1272 1283 1294 1495 1501 2939 3039 3042 3047", "to_the_nearest_spectators_Å": ["H5–H(l) 2.58", "H5–H(l) 2.58", "H4–H(l) 2.59"], "structure_Å": "C1 0.00 0.00 3.68; H2 0.09 0.90 4.31; H3 -0.07 -0.89 4.33; H4 0.88 -0.08 3.03; H5 -0.89 0.07 3.05; H(l) -2.68 1.93 2.99; H(l) -3.04 -1.37 3.04; H(l) 2.69 -1.93 3.04"}, "run_times": ["a search for a fragment's layers with the learned potential PET-MAD (156 atoms): 2,555 s on 16 vCPUs (AMD EPYC).", "anneals by molecular dynamics, and relaxations with a learned potential, and not DFT (126 atoms): 113 s on one shared H100.", "relaxations with a learned potential, and not DFT, 2 runs (126 to 131 atoms): 1 s each on one shared H100.", "rev-vdW-DF2 relaxation of a slab in our DFT code, 9 runs (126 to 131 atoms): 66 to 624 s each on 16 vCPUs (AMD EPYC, Intel Xeon).", "rev-vdW-DF2 single point on a slab in our DFT code, with a search for lower electronic states, 4 runs (126 to 131 atoms): 52 to 1,299 s each on 16 vCPUs (AMD EPYC, Intel Xeon).", "a search for a fragment's poses with the learned potential PET-MAD (101 atoms): 83 s on 16 vCPUs (AMD EPYC).", "a search for a fragment's poses among spectators with the learned potential PET-MAD (131 atoms): 514 s on 16 vCPUs (Intel Xeon).", "r²SCAN+rVV10 single point on a slab in our DFT code, with a search for lower electronic states, 2 runs (126 to 131 atoms): 466 to 1,077 s each on 16 vCPUs (Intel Xeon).", "optB88-vdW single point on a slab in our DFT code, with a search for lower electronic states, 2 runs (126 to 131 atoms): 76 to 90 s each on 16 vCPUs (AMD EPYC).", "RPBE single point on a slab in our DFT code, with a search for lower electronic states, 2 runs (126 to 131 atoms): 64 to 66 s each on 16 vCPUs (AMD EPYC).", "rev-vdW-DF2 force constants of an adsorbate by finite differences in our DFT code (131 atoms): 1,516 s on 16 vCPUs (Intel Xeon)."]}